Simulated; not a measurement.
{"formula": "Na2Cr2O7", "space_group": "P-1", "property": "surface energy and band edges", "of": {"face": "(0 1 1)", "termination": "half a plane of O, with O at 0.42 Å, Cr at 1.55 Å, half a plane of O at 1.80 Å and Na2CrO3 at 1.98 Å beneath it as cut"}, "method": {"name": "r²SCAN on a slab, with HSE06 for the band edges that are marked so", "program": "dft", "known_error": "In our tests on ten faces, ionisation energies were on average 0.4 eV off in HSE06 and 0.8 in r²SCAN, and up to 1.1 and 1.7 too low (MgO), and seven faces' affinities 0.3 and 0.4 eV off on average, and up to 0.9 and 1.2; the surface energy is untested."}, "notes": ["The band edges are the crystal's own, and leave out the face's states in the gap.", "The cut isn't flat, but goes round some atoms.", "The cut breaks 13.2 Na–O (2.32 to 2.66 Å) bonds per nm², for the two new faces together.", "The slab is bare and stoichiometric. A learned potential (PET-OMat) chose its cut and starting positions, from which r²SCAN relaxed it, with its middle held. A reconstruction may have been missed.", "The remaining notes are on the crystal's structure and ground state.", "In a chromate or an alkali metal's vanadate, the gap in r²SCAN can be too wide, as four were by 15 to 23% in our tests."], "values": {"surface_energy_J_per_m2": 0.27, "ionisation_energy_eV": 8.18, "electron_affinity_eV": 5.34, "ionisation_energy_hse06_eV": 8.98, "electron_affinity_hse06_eV": 4.94, "gap_at_face_eV": 2.61, "filled_surface_states_above_valence_top_eV": 0.22, "tensile_surface_stress_averaged_over_directions_N_per_m": 0.1, "outer_atoms_move_out_from_slab_middle_A": {"O": -0.04}}, "structure": {"cell": {"a": 7.698, "b": 9.252, "c": 9.936, "alpha": 75.97, "beta": 70.97, "gamma": 70.38}, "sites": [["Na", "2i", 0.0254, 0.0982, 0.2382], ["Na", "2i", 0.033, 0.2663, 0.8547], ["Na", "2i", 0.4682, 0.7897, 0.3194], ["Na", "2i", 0.473, 0.3921, 0.2788], ["Cr", "2i", 0.1719, 0.5899, 0.5813], ["Cr", "2i", 0.2059, 0.1565, 0.4915], ["Cr", "2i", 0.2979, 0.3735, 0.0343], ["Cr", "2i", 0.3207, 0.9091, 0.9478], ["O", "2i", 0.0723, 0.3337, 0.4125], ["O", "2i", 0.0929, 0.1206, 0.6578], ["O", "2i", 0.1164, 0.311, 0.0603], ["O", "2i", 0.1442, 0.8637, 0.9327], ["O", "2i", 0.2062, 0.4154, 0.664], ["O", "2i", 0.2265, 0.0223, 0.4049], ["O", "2i", 0.2296, 0.6956, 0.6575], ["O", "2i", 0.2392, 0.5248, 0.1095], ["O", "2i", 0.2933, 0.914, 0.114], ["O", "2i", 0.3012, 0.5926, 0.4164], ["O", "2i", 0.3304, 0.0753, 0.8537], ["O", "2i", 0.3988, 0.4066, 0.8658], ["O", "2i", 0.4102, 0.1793, 0.4748], ["O", "2i", 0.4664, 0.2324, 0.1197]], "relaxed_in": "r²SCAN", "starting_structure": "a calculated one from the Materials Project", "slab": {"atoms": 132, "thickness_A": 20.5, "surface_cell": {"a": 7.7, "b": 11.82, "gamma": 90.6}}}, "ground_state": {"method": "r²SCAN", "program": "dft", "energy_above_hull_meV_per_atom": 0, "magnetic_order": "none"}, "notes_on_the_results": {"notes": ["Another cut of this face gives 0.25 J/m²."]}, "run_times": {"this_property": ["The learned potential PET-OMat, first guess at the structure, which DFT may not use (44 atoms): 17 s on 4 vCPUs (AMD EPYC).", "The learned potential PET-OMat, screening and relaxations of candidate slabs, 4 runs: from 2.9 min (at most 128 atoms, 1 face) to 18 min (at most 200 atoms, 8 faces) on 16 vCPUs, summing to 35 min.", "r²SCAN relaxation in a fixed cell, 10 runs (cell with vacuum): from 59 s (88 atoms, 4 k-points, 5 steps) to 3.2 min (132 atoms, 6 k-points, 8 steps) on 16 vCPUs, summing to 17 min.", "r²SCAN single point, 18 runs: from 15 s (44 atoms, 3×3×3 k-mesh) to 3.1 min (132 atoms, 6 k-points, cell with vacuum) on 16 vCPUs, summing to 20 min.", "r²SCAN single point with band energies, 7 runs: from 13 s (44 atoms, 18 k-points, bands at 1 k-point) to 10 min (132 atoms, 9 k-points, bands at 17 k-points, cell with vacuum) on 16 vCPUs (Intel Xeon), summing to 23 min.", "HSE06 single point with band energies (44 atoms, 18 k-points, bands at 2 k-points): 52 s on 32 vCPUs (Intel Xeon).", "HSE06 single point, 4 runs (88 atoms, 4 k-points, cell with vacuum): 2.0 to 7.0 min each on 16 vCPUs, summing to 16 min.", "Together these used 30 vCPU-hours.", "These runs were for 5 cuts of its faces together."]}}